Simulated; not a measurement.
{"series": "Ions by the loss of H from SiH2Fₙ, in the gas", "what_changes": "the number of F ligands, n", "about": "These values are gathered from the members' own records, and the series may have further members that aren't given here. A pair of members is compared in the methods that have both. The methods disagree on it if two put it in opposite orders, each by more than any stated margin, and it's otherwise too close to tell if one is within that margin. Signs are counted likewise. A percentage is null where the mean size is within the margin. Agreement between methods doesn't show that they're right.", "quantities": [{"quantity": "the threshold at 0 K of dissociative attachment, with the electron on what is lost, in eV", "methods_and_checks": ["A threshold is the least energy that an electron has to bring for the parts at rest, with no barrier or resonance calculated, and a negative one means that the step gives out energy. Single points in PySCF, in a triple-zeta basis with diffuse functions (quadruple zeta for CCSD(T)), on ωB97X-D3(BJ) structures, with a shared spin–orbit shift and, unless the value is vertical, zero-point energy. A member may never have been made. Each ion has the lowest form that any start reached. Other isomers weren't searched for, and may lie lower. Thresholds of attachment aren't checked against measurements."], "members": [{"member": "e⁻ + SiH2 → SiH + H⁻", "ωB97M-V": 2.52, "PBE0-D3(BJ)": 2.5, "r²SCAN-D4": 2.43, "B2GP-PLYP-D3(BJ)": 2.63, "CCSD(T)": 2.52}, {"member": "e⁻ + SiH2F → SiHF + H⁻", "ωB97M-V": 1.55, "PBE0-D3(BJ)": 1.97, "r²SCAN-D4": 2.05, "B2GP-PLYP-D3(BJ)": 1.97, "CCSD(T)": 1.73}, {"member": "e⁻ + SiH2F2 → SiHF2 + H⁻", "ωB97M-V": 3.33, "PBE0-D3(BJ)": 3.28, "r²SCAN-D4": 3.19, "B2GP-PLYP-D3(BJ)": 3.49, "CCSD(T)": 3.39}], "agreement": {"margin": 0.05, "all methods": {"on_each_member's_sign": {"agree": 3, "disagree": 0}, "on_each_pair's_order": {"agree": 3, "disagree": 0}}, "PBE0-D3(BJ) against ωB97M-V": {"on_each_member's_sign": {"agree": 3, "disagree": 0}, "on_each_pair's_order": {"agree": 3, "disagree": 0}, "mean_difference": 0.117, "mean_absolute_difference_as_percent_of_the_mean_size": 6.6, "mean_absolute_difference_in_changes_between_members_as_percent_of_their_mean_size": 26.4}, "r²SCAN-D4 against ωB97M-V": {"on_each_member's_sign": {"agree": 3, "disagree": 0}, "on_each_pair's_order": {"agree": 3, "disagree": 0}, "mean_difference": 0.09, "mean_absolute_difference_as_percent_of_the_mean_size": 9.9, "mean_absolute_difference_in_changes_between_members_as_percent_of_their_mean_size": 36.0}, "B2GP-PLYP-D3(BJ) against ωB97M-V": {"on_each_member's_sign": {"agree": 3, "disagree": 0}, "on_each_pair's_order": {"agree": 3, "disagree": 0}, "mean_difference": 0.23, "mean_absolute_difference_as_percent_of_the_mean_size": 9.3, "mean_absolute_difference_in_changes_between_members_as_percent_of_their_mean_size": 17.4}, "CCSD(T) against ωB97M-V": {"on_each_member's_sign": {"agree": 3, "disagree": 0}, "on_each_pair's_order": {"agree": 3, "disagree": 0}, "mean_difference": 0.08, "mean_absolute_difference_as_percent_of_the_mean_size": 3.2, "mean_absolute_difference_in_changes_between_members_as_percent_of_their_mean_size": 10.1}}}, {"quantity": "the threshold at 0 K of dissociative ionisation, in eV", "methods_and_checks": ["A threshold is the least energy that an electron has to bring for the parts at rest, with no barrier or resonance calculated, and a negative one means that the step gives out energy. Single points in PySCF, in a triple-zeta basis with diffuse functions (quadruple zeta for CCSD(T)), on ωB97X-D3(BJ) structures, with a shared spin–orbit shift and, unless the value is vertical, zero-point energy. A member may never have been made. Each ion has the lowest form that any start reached. Other isomers weren't searched for, and may lie lower. The check that follows covers only the members that are marked as within it. On 16 measured thresholds of dissociative ionisation (of halomethanes, three hydrides and three carbonyls), ωB97M-V is off by a mean of 0.25 eV (2.1%), which passes the limit of 3% that was set beforehand, as do its trends."], "members": [{"member": "e⁻ + SiH2 → SiH⁺ + H + 2 e⁻", "ωB97M-V": 11.01, "PBE0-D3(BJ)": 11.16, "r²SCAN-D4": 11.31, "B2GP-PLYP-D3(BJ)": 11.01, "CCSD(T)": 11.16}, {"member": "e⁻ + SiH2F → SiHF⁺ + H + 2 e⁻", "ωB97M-V": 11.76, "PBE0-D3(BJ)": 11.88, "r²SCAN-D4": 11.94, "B2GP-PLYP-D3(BJ)": 11.8, "CCSD(T)": 11.94}, {"member": "e⁻ + SiH2F2 → SiHF2⁺ + H + 2 e⁻", "ωB97M-V": 12.36, "PBE0-D3(BJ)": 12.37, "r²SCAN-D4": 12.41, "B2GP-PLYP-D3(BJ)": 12.36, "CCSD(T)": 12.46}], "agreement": {"margin": 0.05, "all methods": {"on_each_member's_sign": {"agree": 3, "disagree": 0}, "on_each_pair's_order": {"agree": 3, "disagree": 0}}, "PBE0-D3(BJ) against ωB97M-V": {"on_each_member's_sign": {"agree": 3, "disagree": 0}, "on_each_pair's_order": {"agree": 3, "disagree": 0}, "mean_difference": 0.0933, "mean_absolute_difference_as_percent_of_the_mean_size": 0.8, "mean_absolute_difference_in_changes_between_members_as_percent_of_their_mean_size": 10.4}, "r²SCAN-D4 against ωB97M-V": {"on_each_member's_sign": {"agree": 3, "disagree": 0}, "on_each_pair's_order": {"agree": 3, "disagree": 0}, "mean_difference": 0.177, "mean_absolute_difference_as_percent_of_the_mean_size": 1.5, "mean_absolute_difference_in_changes_between_members_as_percent_of_their_mean_size": 18.5}, "B2GP-PLYP-D3(BJ) against ωB97M-V": {"on_each_member's_sign": {"agree": 3, "disagree": 0}, "on_each_pair's_order": {"agree": 3, "disagree": 0}, "mean_difference": 0.0133, "mean_absolute_difference_as_percent_of_the_mean_size": 0.1, "mean_absolute_difference_in_changes_between_members_as_percent_of_their_mean_size": 3.0}, "CCSD(T) against ωB97M-V": {"on_each_member's_sign": {"agree": 3, "disagree": 0}, "on_each_pair's_order": {"agree": 3, "disagree": 0}, "mean_difference": 0.143, "mean_absolute_difference_as_percent_of_the_mean_size": 1.2, "mean_absolute_difference_in_changes_between_members_as_percent_of_their_mean_size": 5.9}}}, {"quantity": "the threshold at 0 K of dissociative attachment, with the electron on what remains, in eV", "methods_and_checks": ["A threshold is the least energy that an electron has to bring for the parts at rest, with no barrier or resonance calculated, and a negative one means that the step gives out energy. Single points in PySCF, in a triple-zeta basis with diffuse functions (quadruple zeta for CCSD(T)), on ωB97X-D3(BJ) structures, with a shared spin–orbit shift and, unless the value is vertical, zero-point energy. A member may never have been made. Each ion has the lowest form that any start reached. Other isomers weren't searched for, and may lie lower. Thresholds of attachment aren't checked against measurements."], "members": [{"member": "e⁻ + SiH2 → SiH⁻ + H", "ωB97M-V": 2.15, "PBE0-D3(BJ)": 1.74, "r²SCAN-D4": 1.65, "B2GP-PLYP-D3(BJ)": 2.0, "CCSD(T)": 2.0}, {"member": "e⁻ + SiH2F → SiHF⁻ + H", "ωB97M-V": 1.69, "PBE0-D3(BJ)": 1.68, "r²SCAN-D4": 1.76, "B2GP-PLYP-D3(BJ)": 1.8, "CCSD(T)": 1.77}, {"member": "e⁻ + SiH2F2 → SiHF2⁻ + H", "ωB97M-V": 2.27, "PBE0-D3(BJ)": 2.25, "r²SCAN-D4": 2.36, "B2GP-PLYP-D3(BJ)": 2.4, "CCSD(T)": 2.41}], "agreement": {"margin": 0.05, "all methods": {"on_each_member's_sign": {"agree": 3, "disagree": 0}, "on_each_pair's_order": {"agree": 2, "disagree": 1}}, "PBE0-D3(BJ) against ωB97M-V": {"on_each_member's_sign": {"agree": 3, "disagree": 0}, "on_each_pair's_order": {"agree": 3, "disagree": 0}, "mean_difference": -0.147, "mean_absolute_difference_as_percent_of_the_mean_size": 7.2, "mean_absolute_difference_in_changes_between_members_as_percent_of_their_mean_size": 69.0}, "r²SCAN-D4 against ωB97M-V": {"on_each_member's_sign": {"agree": 3, "disagree": 0}, "on_each_pair's_order": {"agree": 2, "disagree": 1}, "mean_difference": -0.113, "mean_absolute_difference_as_percent_of_the_mean_size": 10.8, "mean_absolute_difference_in_changes_between_members_as_percent_of_their_mean_size": 101.7}, "B2GP-PLYP-D3(BJ) against ωB97M-V": {"on_each_member's_sign": {"agree": 3, "disagree": 0}, "on_each_pair's_order": {"agree": 3, "disagree": 0}, "mean_difference": 0.03, "mean_absolute_difference_as_percent_of_the_mean_size": 6.4, "mean_absolute_difference_in_changes_between_members_as_percent_of_their_mean_size": 48.3}, "CCSD(T) against ωB97M-V": {"on_each_member's_sign": {"agree": 3, "disagree": 0}, "on_each_pair's_order": {"agree": 3, "disagree": 0}, "mean_difference": 0.0233, "mean_absolute_difference_as_percent_of_the_mean_size": 6.1, "mean_absolute_difference_in_changes_between_members_as_percent_of_their_mean_size": 50.0}}}]}